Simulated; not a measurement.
{"formula": "Sr2CrVO6", "space_group": "Fm-3m", "property": "band gap", "method": {"name": "HSE06, without phonons or spin–orbit coupling", "program": "dft", "known_error": "In our tests on 44 magnetic insulators of 3d metals, HSE06 missed the measured gap, mostly an edge of absorption, by 0.7 eV on average, and was usually too wide."}, "notes": ["Whether the gap is direct is judged in the zone of the magnetic cell, which is twice as large as the crystal's primitive cell and folds its bands.", "The remaining notes are on the crystal's structure and ground state.", "r²SCAN+U can choose the wrong magnetic order, or give one to a crystal that really has none."], "structure": {"cell": {"a": 7.679}, "sites": [["Sr", "8c", 0.25, 0.25, 0.25], ["Cr", "4a", 0, 0, 0], ["V", "4b", 0.5, 0.5, 0.5], ["O", "24e", 0.2556, 0, 0]], "relaxed_in": "r²SCAN+U (U = 1 eV on Cr and 1 eV on V)", "starting_structure": "a calculated one from the Alexandria database"}, "values": {"band_gap_eV": 1.85, "gap_type": "indirect", "least_direct_gap_eV": 2.14, "sizes_of_the_largest_moments_within_atomic_spheres_μB": {"Cr": 2.34}}, "ground_state": {"method": "r²SCAN+U", "program": "dft", "energy_above_hull_meV_per_atom": 50, "band_gap_eV": 0.83, "magnetic_order": "antiferromagnetic"}, "run_times": {"this_property": ["HSE06 single point with band energies (20 atoms, 32 k-points, bands at 1 k-point, spin-polarised): 45 s on 16 vCPUs (AMD EPYC)."]}}